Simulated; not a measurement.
{"formula": "RbSeO2Cl", "space_group": "P2_1/m", "property": "effective masses", "method": {"name": "r²SCAN without spin–orbit coupling or phonons, as the bare bands' conductivity masses, averaged over each edge's carriers at 300 K", "program": "The DFT code and BoltzTraP2 26.3.1", "known_error": "In our tests against HSE06 with spin–orbit coupling, r²SCAN's mean masses were 8% off for the electrons of 12 semiconductors and 13% off for the holes of nine, which were mostly too light."}, "notes": ["A carrier's mass is the harmonic mean over directions.", "The distance to the next band is the least at one k-point, among the states within 0.1 eV of the edge.", "Values are capped at 50 mₑ. A heavier mass is only rough, and the interpolation's noise can make it far too light.", "Coordinates of k are in the reciprocal axes of the conventional cell.", "The remaining notes are on the crystal's structure and ground state.", "The gap in r²SCAN is typically 20 to 30% too narrow, by our tests."], "values": {"electron_mass_mₑ": 0.65, "electron_masses_by_direction_mₑ": {"along a": 0.22, "along b": 5.4, "normal to the ab plane": "over 50"}, "electron_density_of_states_mass_mₑ": 3.4, "effective_density_of_conduction_states_at_300_K_per_cm3": 1.6e+20, "conduction_bottom_at": "zone-boundary point k = (0.5, 0, −0.5)", "distance_to_the_next_conduction_band_eV": 0.01, "hole_mass_mₑ": 1.1, "hole_masses_by_direction_mₑ": {"at 2° from a": 0.38, "at 2° from the normal to the ab plane": 11, "along b": 18}, "hole_density_of_states_mass_mₑ": 4.1, "effective_density_of_valence_states_at_300_K_per_cm3": 2.1e+20, "valence_top_at": "zone-boundary point k = (0.5, 0, −0.5)", "distance_to_the_next_valence_band_eV": 0.0}, "structure": {"cell": {"a": 5.248, "b": 5.949, "c": 7.841, "beta": 99.43}, "sites": [["Rb", "2e", 0.2047, 0.25, 0.3238], ["Se", "2e", 0.3135, 0.25, 0.8006], ["Cl", "2e", 0.8002, 0.25, 0.8989], ["O", "4f", 0.2857, 0.0285, 0.675]], "relaxed_in": "r²SCAN", "starting_structure": "a calculated one from the Open Quantum Materials Database"}, "ground_state": {"method": "r²SCAN", "program": "dft", "energy_above_hull_meV_per_atom": 10, "magnetic_order": "none"}, "notes_on_the_results": {"notes": ["Electrons, whose edge lies at the zone-boundary point k = (0.5, 0, −0.5): 0.22 mₑ along a, 5.42 along b and 180 normal to the ab plane, with a harmonic mean of 0.65. Their density-of-states mass, with all bands and valleys, is 3.39 mₑ. At the edge's own wavevector, the next band lies 0.04 eV higher. Among the states within 0.1 eV of the edge, that vertical distance falls to about 0.01 eV."]}, "run_times": {"this_property": ["r²SCAN single point with band energies (10 atoms, 40 k-points, bands at 67 k-points): 21 s on 4 vCPUs (Intel Xeon).", "r²SCAN single point with band energies, 5 runs (10 atoms, 40 k-points): from 4 s (bands at 259 k-points) to 13 s (bands at 320 k-points) on 16 vCPUs, summing to 37 s.", "BoltzTraP2, band interpolation and Boltzmann transport (10 atoms, 4 bands, 592 irreducible k-points): 24 s on 4 vCPUs (Intel Xeon).", "Together these used 13 vCPU-minutes."]}}